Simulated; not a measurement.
{"formula": "La3Cu2Sn4", "space_group": "C2/m", "property": "Bader charges", "method": {"name": "r²SCAN, with Bader's analysis of the density", "program": "our DFT code", "known_error": "In our tests on over 100 crystals, our DFT code's and VASP's mean charges of an element differed by 0.01 e in the median, and by about 0.3 e at most, in perchlorates, where our DFT code's match a calculation with all the electrons."}, "notes": ["A Bader charge is not an oxidation state: in a salt it's usually smaller, and in an alloy it also counts how the atoms share the space.", "Our own script averages the atoms' charges, and gives any maximum of the density on a bond between two like atoms of a non-metal or metalloid to those atoms.", "Electrons between the atoms, as in an electride, count as an atom's unless the density has a maximum there.", "The values leave out spin–orbit coupling."], "structure": {"cell": {"a": 11.923, "b": 4.586, "c": 8.995, "beta": 101.89}, "sites": [["La", "2a", 0, 0, 0], ["La", "4i", 0.3422, 0, 0.3342], ["Cu", "4i", 0.3959, 0, 0.7154], ["Sn", "4i", 0.068, 0, 0.3845], ["Sn", "4i", 0.2879, 0, 0.9292]], "relaxed_in": "r²SCAN", "starting_structure": "a calculated one from the Alexandria database"}, "values": {"mean_charges_e": {"La": 1.48, "Cu": -0.5, "Sn": -0.86}, "mean_basin_volumes_Å3": {"La": 24.8, "Cu": 19.8, "Sn": 31.7}}, "ground_state": {"method": "r²SCAN", "program": "our DFT code", "energy_above_hull_meV_per_atom": 0, "magnetic_order": "none"}, "run_times": {"this_property": ["Our DFT code, r²SCAN single point with Bader charges (9 atoms, 432 k-points): 26 s on 16 vCPUs (AMD EPYC)."]}}